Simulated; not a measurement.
{"formula": "Cr2Ni9Cu", "space_group": "P4/mmm", "property": "electric field gradients and quadrupole couplings", "method": {"name": "r²SCAN", "program": "our DFT code", "known_error": "In our tests on 74 crystals, none a known magnet or with a U, 83 quadrupole couplings lay typically 10% from the measured ones, but small ones can be far off, and in four salts with nearly degenerate d orbitals Fe's Mössbauer splittings were mostly 1.6 to 3 times too large."}, "notes": ["The gradients are for atoms at rest. Vzz is the tensor's principal value of largest size. A coupling is the size of eQVzz/h, for the isotope's tabulated quadrupole moment Q (Stone, IAEA, INDC(NDS)-0833, 2021). A site's number counts its element's sites in the structure's order.", "The gradient at Ni1, Ni2, Ni3 and Ni4 is less sure than the known error says. In our repeats of gradients over 0.3 × 10²¹ V/m² that passed our other checks, our DFT code's and VASP's sizes differed by over a quarter at 17 of 48 sites of Ni and 12 of 44 of Ir, against 4% of all others.", "The remaining notes are on the crystal's structure and ground state.", "r²SCAN puts the magnetic metals Cr, Fe and Co too low in energy beside many of their compounds, so one that has been made can seem unstable, most of all where that element is among its competing phases.", "r²SCAN can give a metal moments that are too large, or that the real one lacks, and can choose the wrong order."], "caution": "Some of these results are doubtful; see the notes after them.", "values": {"sites": {"Cr": {"Vzz_1e21_V_per_m2": 0.13, "asymmetry": 0.0, "isotope": "53Cr", "quadrupole_coupling_size_MHz": 0.456, "highest_NQR_line_MHz": 0.228}, "Ni1": {"Vzz_1e21_V_per_m2": 2.51, "asymmetry": 0.0, "isotope": "61Ni", "quadrupole_coupling_size_MHz": 9.85, "highest_NQR_line_MHz": 4.92}, "Ni2": {"Vzz_1e21_V_per_m2": 1.03, "asymmetry": 0.66, "isotope": "61Ni", "quadrupole_coupling_size_MHz": 4.02, "highest_NQR_line_MHz": 2.15}, "Ni3": {"Vzz_1e21_V_per_m2": 1.27, "asymmetry": 0.36, "isotope": "61Ni", "quadrupole_coupling_size_MHz": 4.99, "highest_NQR_line_MHz": 2.55}, "Ni4": {"Vzz_1e21_V_per_m2": -0.96, "asymmetry": 0.31, "isotope": "61Ni", "quadrupole_coupling_size_MHz": 3.77, "highest_NQR_line_MHz": 1.91}, "Cu": {"Vzz_1e21_V_per_m2": 0.51, "asymmetry": 0.0, "Vzz_axis": "along c", "isotope": "63Cu", "quadrupole_coupling_size_MHz": 2.69, "highest_NQR_line_MHz": 1.35}}}, "structure": {"cell": {"a": 3.522, "c": 10.567}, "sites": [["Cr", "2g", 0, 0, 0.3313], ["Ni", "1c", 0.5, 0.5, 0], ["Ni", "2e", 0, 0.5, 0.5], ["Ni", "2h", 0.5, 0.5, 0.3322], ["Ni", "4i", 0, 0.5, 0.1649], ["Cu", "1a", 0, 0, 0]], "relaxed_in": "r²SCAN", "starting_structure": "a calculated one from the Alexandria database"}, "ground_state": {"method": "r²SCAN", "program": "our DFT code", "energy_above_hull_meV_per_atom": 34, "magnetic_order": "ferrimagnetic"}, "notes_on_the_results": {"notes": ["By Löwdin's projections, Cu's d orbitals hold 9.75 electrons, and dxy + dx²−y² − (dxz + dyz)/2 − dz² is 0.00, with z along the axis of Vzz. These counts move charge from anions to cations, so they compare only between sites with like neighbours, and to about 0.03 electron. A positive imbalance makes Vzz more positive, but uneven p orbitals, which aren't counted, often outweigh it.", "At Cr, Ni1, Ni2, Ni3 and Ni4, a coarser mesh of k-points may change the gradient by up to a quarter, or by 0.04 × 10²¹ V/m² where it is small.", "The gradients are those of the magnetic state, whose order, uneven filling of the orbitals or slight distortion can give a site a gradient or an asymmetry that the structure's symmetry forbids. Where it makes a site's atoms differ, the largest is given. Vzz runs from +0.03 to +0.13 at Cr. An NQR line leaves out the hyperfine field of that order, which would split it.", "The remaining notes are on the crystal's structure and ground state.", "In its magnetic order, a distortion shifts atoms by up to 0.02 Å, which is averaged out in the structure that is given."]}, "run_times": {"this_property": ["Our DFT code, r²SCAN single point with electric field gradients, 2 runs (24 atoms, spin-polarised): 1.8 min (726 k-points) and 1.8 min (384 k-points) on 16 vCPUs (AMD EPYC).", "Our DFT code, r²SCAN single point (24 atoms, 400 k-points, spin-polarised): 2.0 min on 16 vCPUs (AMD EPYC).", "Together these used 89 vCPU-minutes."]}}